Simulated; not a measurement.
{"formula": "Sr2FeCrAsO3", "space_group": "P4/nmm", "property": "lattice thermal conductivity", "of": {"temperature_K": 600}, "method": {"name": "the phonons' Boltzmann equation with three-phonon, four-phonon and isotope scattering but none by spins, and wave-like tunnelling between branches, on forces from r²SCAN", "program": "The DFT code, phono3py 4.13 and FourPhonon 1.3, with our own scripts for the force constants", "known_error": "In our test of r²SCAN near 300 K on 7 crystals with such strongly damped phonons, it was typically a factor of 1.4 from the measured value, and mostly too low. None of those was a metal or a magnet, or held hydrogen."}, "notes": ["The crystal is taken as perfectly ordered, and any mixing of its elements on one kind of site, as in a solid solution, would usually lower the conductivity, and greatly if their masses differ widely.", "The conductivity is a mean over directions, for the perfect lattice as it is at 0 K, whether or not that survives to this temperature.", "The force constants were fitted to the forces in 34 randomly displaced supercells, with Born charges found by perturbation theory with PBEsol+U, on the crystal as relaxed in that, with a U of 2.8 eV on Cr and 3.5 eV on Fe.", "The strongest bonds set the cubic forces' share, which says little of a loosely held atom.", "The carriers' medians are weighted by the heat that each mode carries, and that of the free path needn't be the product of the other two. These medians follow whichever modes still carry the heat, so more scattering can raise them.", "The carriers' speed along a direction is only its part that way, and the figures that name no direction are of the mean.", "Branches are counted from the lowest at each wavevector.", "The phonons' mesh has 507 wavevectors, and a listed mode's share of the heat is that of all its equivalent wavevectors together. The modes nearest Γ also stand for the longer waves that the mesh misses, so their shares, and those of the lowest frequencies, depend on the mesh.", "Tunnelling between branches is in the conductivity, and is left out of the shares of the heat and of the medians.", "The grains' walls are taken to scatter every phonon. The values by axis within one grain have the bulk crystal's tunnelling.", "An element's sites are numbered in the order in which the structure lists them.", "The heat capacity and the diffusivity too are the vibrations' alone.", "Wavevectors q are in the reciprocal axes of the conventional cell.", "The remaining notes are on the crystal's structure and ground state.", "In square sheets of Fe in tetrahedra, r²SCAN gives moments that are too large, and often a gap. Real crystals with such sheets are mostly metals, with smaller moments or, as in FeSe and LiFeAs, no magnetic order.", "r²SCAN can choose the wrong magnetic order, or give one to a crystal that really has none."], "caution": "Some of these results are doubtful; see the notes after them.", "structure": {"origin_choice": 2, "cell": {"a": 3.931, "c": 15.805}, "sites": [["Sr", "2c", 0.25, 0.25, 0.1967], ["Sr", "2c", 0.25, 0.25, 0.415], ["Fe", "2a", 0.75, 0.25, 0], ["Cr", "2c", 0.25, 0.25, 0.6885], ["As", "2c", 0.25, 0.25, 0.9088], ["O", "2c", 0.25, 0.25, 0.5695], ["O", "4f", 0.75, 0.25, 0.2967]], "relaxed_in": "r²SCAN", "starting_structure": "a calculated one from the Materials Project"}, "values": {"conductivity_W_per_m_K": 2.9, "conductivity_by_axis_W_per_m_K": {"a": 3.5, "b": 3.5, "c": 1.7}, "isotopically_pure_conductivity_W_per_m_K": 2.9, "conductivity_in_100_nm_grains_W_per_m_K": 2.2, "conductivity_by_axis_within_one_100_nm_grain_W_per_m_K": {"a": 2.8, "b": 2.8, "c": 1.1}, "frequency_below_which_heat_is_carried_in_100_nm_grains_cm-1": {"50%": 75, "90%": 282}, "percent_of_heat_by_the_lowest_three_branches_in_100_nm_grains": 51, "lattice_thermal_diffusivity_mm2_per_s": 1.1, "isochoric_heat_capacity_MJ_per_m3_K": 2.6, "heat_carriers": {"median_free_path_nm": 17, "median_speed_km_per_s": 2.7, "median_lifetime_ps": 5.6, "percent_of_heat_capacity_that_carries_half_the_heat": 0.75}, "heat_carriers_along_the_best_direction": {"median_speed_km_per_s": 2.1, "median_lifetime_ps": 4.9, "percent_of_heat_capacity_that_carries_half_the_heat": 0.72}, "heat_carriers_along_the_worst_direction": {"median_speed_km_per_s": 2.2, "median_lifetime_ps": 14, "percent_of_heat_capacity_that_carries_half_the_heat": 0.08}, "frequency_below_which_heat_is_carried_cm-1": {"50%": 60, "90%": 246}, "percent_of_heat_by_frequency_cm-1": {"0 to 50": 39, "50 to 100": 35, "100 to 150": 9, "150 to 200": 3, "200 to 250": 4, "250 to 300": 3, "300 to 350": 2, "over 350": 5}, "percent_of_heat_by_branch": {"1": 21, "2": 20, "3": 19, "4": 7, "5": 5, "6": 3, "7 to 48": 24}, "modes_that_carry_the_most_heat": [{"branch": 3, "at": "q = (1/13, 0, 0)", "equivalent_wavevectors": 4, "frequency_cm-1": 39, "speed_km_per_s": 5.6, "lifetime_ps": 27, "percent_of_heat": 7.7}, {"branch": 1, "at": "q = (1/13, 0, 1/3)", "equivalent_wavevectors": 8, "frequency_cm-1": 29, "speed_km_per_s": 2.7, "lifetime_ps": 32, "percent_of_heat": 4.0}, {"branch": 3, "at": "q = (0, 0, 1/3)", "equivalent_wavevectors": 2, "frequency_cm-1": 33, "speed_km_per_s": 4.5, "lifetime_ps": 30, "percent_of_heat": 3.4}, {"branch": 1, "at": "q = (1/13, 0, 0)", "equivalent_wavevectors": 4, "frequency_cm-1": 22, "speed_km_per_s": 3.4, "lifetime_ps": 27, "percent_of_heat": 2.9}, {"branch": 2, "at": "q = (1/13, 0, 1/3)", "equivalent_wavevectors": 8, "frequency_cm-1": 34, "speed_km_per_s": 3.4, "lifetime_ps": 14, "percent_of_heat": 2.8}, {"branch": 2, "at": "q = (1/13, 1/13, 0)", "equivalent_wavevectors": 4, "frequency_cm-1": 32, "speed_km_per_s": 3.3, "lifetime_ps": 29, "percent_of_heat": 2.5}, {"branch": 4, "at": "q = (1/13, 0, 1/3)", "equivalent_wavevectors": 8, "frequency_cm-1": 52, "speed_km_per_s": 4.3, "lifetime_ps": 7.6, "percent_of_heat": 2.4}, {"branch": 2, "at": "q = (1/13, 1/13, 1/3)", "equivalent_wavevectors": 8, "frequency_cm-1": 39, "speed_km_per_s": 3.2, "lifetime_ps": 14, "percent_of_heat": 2.1}], "heat_capacity_weighted_anharmonic_linewidth_percent_of_frequency": 4.0, "cubic_forces_at_classical_thermal_displacements_percent_of_harmonic": 23, "four_phonon_percent_of_heat_carrying_phonons_scattering": 12, "tunnelling_percent_of_conductivity": 11}, "ground_state": {"method": "r²SCAN", "program": "dft", "energy_above_hull_meV_per_atom": 0, "magnetic_order": "antiferromagnetic"}, "notes_on_the_results": {"notes": ["The forces are those of the antiferromagnetic state that was calculated, at 0 K. Its spins then have less symmetry than the crystal, so the fit averages the force constants over their domains, and misses the harmonic forces by 5.5%. Heat that the spins carry is left out, and so is their scattering of phonons. That scattering would lower the lattice's part, above all where the spins are disordered. In our test at 300 K, MnF₂, MnO and MnTe, and NiO and Fe₂O₃ with a U, came out at 0.7 to 1.4 times their measured conductivities, but Cr₂O₃ at 3.4 times.", "The conductivity would be 15% higher without four-phonon scattering, and 1% lower in the relaxation-time approximation.", "Our own correction for the longest sound waves, which phono3py's mesh samples poorly, gives 13% of the conductivity.", "Tunnelling isn't calculated again for the mean values without four-phonon scattering, with one isotope of each element and in grains, but is held at 0.31 W/(m K).", "By the fitted force constants, the lowest optical mode at Γ is 66 cm⁻¹, moving the atoms mostly perpendicular to c, with 62% of its kinetic energy on Sr (37% on Sr1 and 25% on Sr2), 19% on Cr and 15% on O (12% on O2); and the lowest mode of the waves that double the cell, at Z, is 33 cm⁻¹, moving the atoms mostly perpendicular to c, with 31% of its kinetic energy on As, 30% on Sr (24% on Sr1) and 25% on Fe. Under 40 cm⁻¹ the fit can be off by tens of cm⁻¹, and can hide a weak instability.", "At 600 K its phonons are strongly damped. Heat then also shifts their frequencies, which is left out, and can change the value by a third or more.", "A separate calculation of its harmonic spectrum, by frozen waves, found no imaginary mode at its own wavevectors.", "The remaining notes are on the crystal's structure and ground state.", "In its magnetic order, a distortion strains the crystal by up to 0.5%, which is averaged out in the structure that is given."]}, "run_times": {"this_property": ["Drawing of randomly displaced supercells: 2 s on 4 vCPUs (AMD EPYC).", "r²SCAN single point, 30 runs (spin-polarised): from 4.6 min (96 atoms, 16 k-points) to 12 min (128 atoms, 16 k-points) on 16 vCPUs (AMD EPYC), summing to 4.0 h.", "r²SCAN single point, 8 runs (160 atoms, spin-polarised): from 7.7 min (16 k-points) to 11 min (20 k-points) on 32 vCPUs (AMD EPYC), summing to 75 min.", "PBEsol+U single point (32 atoms, 18 k-points, spin-polarised): 34 s on 4 vCPUs (AMD EPYC).", "PBEsol+U single point, 2 runs (32 atoms, spin-polarised): 34 s (96 k-points) and 40 s (100 k-points) on 16 vCPUs (AMD EPYC).", "PBEsol+U relaxation (32 atoms, 36 k-points, spin-polarised, 6 steps): 46 s on 16 vCPUs (AMD EPYC).", "PBEsol+U single point with band energies, 3 runs (32 atoms, 100 k-points, spin-polarised): from 44 s (bands at 10 k-points) to 92 s (bands at 110 k-points) on 16 vCPUs (AMD EPYC), summing to 3.4 min.", "PBEsol+U DFPT permittivity and Born charges with their ground state (32 atoms, 100 k-points, 400-point k-mesh for the field's response in a reduced basis, spin-polarised): 28 min on 32 vCPUs (Intel Xeon).", "phono3py and FourPhonon, phonon Boltzmann transport with three-phonon scattering and randomly sampled four-phonon processes, after a fit of force constants to given forces (16 atoms, 507 three-phonon q-points): 4.1 min on 16 vCPUs (Intel Xeon).", "Together these used 122 vCPU-hours."]}}